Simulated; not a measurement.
{"material": "amorphous SiO₂/largely crystalline HfO₂ with an oxide layer of 75% Ac and 25% Pb", "family": "dipole layers between amorphous silica and largely crystalline hafnia", "design": {"dopant": "Pb", "codopant": "Ac", "share": 75}, "added_cations_1e14_per_cm2": {"Ac": 5.44, "Pb": 1.81}, "method": "Learned potentials made this structure. NEP89 quenched the two films, and PET-MAD relaxed them, and then, with every mass set to 25 u, melted the middle of the stack at 5000 K, held it at 3200 K for 4.5 ps, cooled it to 1400 K in 9 ps and then to 100 K, and relaxed it. r²SCAN at 500 eV (PAW, Γ point, dipole correction) then relaxed it for up to 12 steps, towards 0.12 eV/Å. Atoms tagged 0 stayed where the potentials put them, and those tagged 2 moved as one body. The undoped stacks' and crystalline oxides' values were calculated beforehand in the DFT code, with the same PAW files. A threshold shift is the vacuum step of a blank, which is the same stack with a layer of HfO₂, less this stack's.", "check_against_measurements": "This method missed its check: for six elements, differences between mean shifts were 0.32 V off, where 0.25 was allowed and predicting no change gives 0.44. That supports a large change's direction, and not its size. The other quantities are unchecked. No measured shift was compared for Ac. No measured shift was compared for Pb.", "limits": "There is no silicon channel, gate metal or fixed charge, and the layer was put at the interface by hand. The potentials have no explicit long-range electrostatics. PET-MAD's energies favour large dipoles more than r²SCAN's do, so it probably exaggerates differences between layers. The slab's free faces can set its gap. The melt's height is fixed by an assumed volume for each oxide, which the added thickness mostly repeats.", "note": "This is one small glass. Its step scatters from glass to glass by 0.6 to 1.2 V, depending on the layer, so only the mean of many is a prediction. A state's shares are as the DFT code divides it among the atoms, and another division would give other shares.", "zero_of_the_shifts": "The blank only adds HfO₂ to HfO₂, which should shift nothing, yet its vacuum step lies 0.26 ± 0.05 V from that of the stack with no layer, for an unknown cause. So the zero of these shifts is unsure by about that much, and those from the blank were mostly more negative than the measured ones.", "threshold_shift_of_all_cells_V": {"mean": -0.815, "standard_error": 0.072, "cells": 127, "mean_from_the_stack_with_no_layer": -0.549}, "r2SCAN": {"vacuum_step_hafnia_less_silica_eV": -0.843, "slab_gap_eV": 4.253, "highest_filled_state_shares": {"O": 0.95, "Si": 0.0, "Hf": 0.05, "Pb": 0.0, "Ac": 0.0}, "lowest_empty_state_shares": {"O": 0.43, "Si": 0.01, "Hf": 0.47, "Pb": 0.05, "Ac": 0.05}, "threshold_shift_V": -0.447, "largest_force_left_eV_per_angstrom": 0.073, "dopants": {"Ac": {"effective_coordination_number": 5.33, "oxygen_bond_angstrom": 2.513, "share_of_its_oxygens_on_Si": 0.48, "share_of_its_oxygens_on_Hf": 0.56}, "Pb": {"effective_coordination_number": 3.66, "oxygen_bond_angstrom": 2.332, "share_of_its_oxygens_on_Si": 0.25, "share_of_its_oxygens_on_Hf": 0.62}}, "Si_O_Si_bridges": 43, "oxygens_on_one_Si": 10, "O_O_bonds": 0}, "structure_from_the_learned_potentials": {"cell_angstrom": [10.5, 10.5, 30.0], "elements": "O Si O Si O O O Si Si Si Si O O O O O O O Si O O O O O O O O Si Si O O O Si Si Si Si O O O O O Si O Si Si O O Si O O O Si Si Si O O Si O O O O O O O O O O Si Si O O Si O O O Hf Hf O O O O Hf Hf O O Hf O O O Hf Hf O Hf O O O O O O Hf Hf Hf O Hf Hf O O O O O O O O O Hf Hf Hf O O O O Hf Hf O O O Hf O O Hf O Hf Hf O Hf O O O O Hf O O O O Pb O Ac Ac O O O Pb Ac O O Ac O O O Ac Ac O O", "tags": "0001110010001000011100110010001011000011000011100001111111001111101111101221112211222212211111211122221112111111111222212222221111212121221222221111111111111111111", "positions_angstrom": [[5.39, 8.342, 5.85], [2.246, 3.444, 5.934], [2.34, 6.485, 7.918], [2.191, 6.734, 11.59], [8.98, 5.307, 10.61], [2.865, 0.345, 11.547], [1.194, 2.421, 5.216], [0.856, 8.887, 6.433], [7.51, 4.866, 10.092], [4.861, 2.137, 6.549], [2.404, 6.354, 6.289], [0.125, 1.775, 7.542], [9.417, 9.903, 10.558], [1.341, 10.381, 5.995], [5.27, 7.155, 8.166], [6.27, 3.005, 6.561], [5.158, 4.375, 8.409], [3.261, 4.191, 9.997], [1.782, 1.476, 11.292], [7.087, 4.462, 13.543], [3.773, 2.955, 5.642], [7.704, 4.504, 8.444], [8.67, 0.152, 13.087], [4.775, 4.06, 12.487], [3.962, 6.274, 5.92], [1.108, 8.76, 8.03], [2.182, 7.826, 10.371], [6.443, 4.4, 7.413], [5.823, 9.786, 6.464], [7.312, 9.922, 5.875], [6.979, 0.251, 10.194], [1.628, 7.661, 5.694], [5.308, 6.93, 11.362], [6.384, 3.489, 12.49], [0.986, 2.712, 8.522], [5.941, 8.342, 9.021], [6.418, 5.698, 6.421], [5.719, 9.681, 8.092], [1.772, 7.278, 13.065], [0.463, 9.409, 12.556], [4.353, 1.982, 8.1], [0.433, 1.247, 6.038], [5.031, 0.62, 5.99], [8.786, 10.09, 6.428], [9.856, 10.467, 12.02], [5.103, 8.305, 10.425], [3.786, 6.34, 11.654], [1.553, 7.498, 8.932], [9.752, 8.802, 6.165], [9.444, 0.815, 5.576], [1.853, 4.984, 5.599], [3.685, 3.501, 11.423], [10.499, 5.294, 10.038], [3.597, 9.103, 15.4], [0.258, 1.327, 11.83], [5.907, 7.466, 12.733], [0.984, 8.541, 13.783], [4.634, 2.404, 10.557], [0.121, 3.906, 9.169], [8.699, 10.322, 8.043], [7.532, 8.352, 9.337], [6.334, 5.972, 10.51], [2.397, 2.828, 12.11], [0.172, 6.646, 9.182], [1.7, 1.859, 9.698], [2.088, 3.343, 7.533], [1.159, 5.502, 11.226], [8.161, 9.901, 9.524], [4.289, 3.223, 9.12], [7.037, 3.584, 10.992], [6.316, 1.968, 13.054], [5.295, 6.881, 6.564], [5.947, 5.108, 18.728], [7.773, 0.502, 24.779], [7.445, 9.252, 22.966], [4.148, 0.556, 18.321], [7.414, 0.97, 18.163], [0.932, 7.49, 21.088], [10.214, 0.507, 24.728], [4.916, 9.259, 22.77], [8.754, 0.186, 16.825], [5.118, 5.774, 20.598], [1.082, 4.002, 23.255], [2.522, 4.001, 24.781], [4.963, 7.507, 24.728], [8.918, 5.753, 24.355], [1.118, 5.493, 19.157], [7.773, 4.002, 24.784], [2.195, 2.252, 22.967], [10.006, 2.167, 20.586], [4.876, 3.638, 17.588], [3.741, 4.243, 20.579], [7.962, 4.763, 18.678], [6.248, 7.472, 21.131], [2.523, 0.501, 24.781], [6.311, 1.052, 16.214], [8.686, 0.997, 19.695], [4.785, 9.75, 14.49], [7.445, 2.254, 22.968], [3.667, 5.752, 24.356], [3.668, 9.251, 24.355], [6.332, 4.004, 23.256], [3.876, 7.546, 15.755], [10.287, 5.735, 20.609], [1.467, 9.332, 20.459], [2.195, 9.252, 22.967], [8.42, 5.206, 16.781], [4.081, 7.291, 19.804], [0.676, 2.349, 18.907], [8.849, 6.377, 19.449], [9.754, 4.976, 14.371], [0.931, 3.89, 21.137], [9.065, 3.947, 20.205], [5.555, 3.96, 15.829], [4.95, 2.435, 20.763], [1.082, 0.503, 23.256], [8.919, 2.253, 24.357], [10.214, 4.008, 24.725], [10.168, 2.26, 22.771], [3.35, 9.863, 16.856], [7.773, 7.502, 24.78], [1.083, 7.503, 23.253], [8.918, 9.252, 24.355], [2.522, 7.501, 24.779], [10.167, 9.262, 22.769], [10.166, 5.761, 22.77], [5.211, 9.104, 20.538], [7.616, 7.404, 15.365], [0.844, 0.578, 21.113], [9.502, 6.459, 15.579], [2.195, 5.751, 22.966], [2.107, 3.735, 19.436], [6.332, 7.503, 23.255], [5.782, 0.536, 21.123], [6.332, 0.502, 23.254], [6.224, 3.976, 21.128], [7.445, 5.752, 22.969], [10.214, 7.508, 24.726], [0.968, 9.192, 18.617], [3.668, 2.252, 24.357], [4.917, 2.258, 22.772], [4.963, 4.007, 24.728], [4.964, 0.504, 24.727], [4.916, 5.761, 22.771], [1.308, 4.264, 14.976], [5.651, 2.078, 18.805], [0.58, 0.711, 17.1], [5.207, 0.143, 11.647], [0.115, 2.54, 15.724], [7.897, 2.88, 17.76], [3.624, 2.062, 17.041], [4.562, 1.705, 14.922], [2.399, 7.082, 17.843], [2.093, 9.31, 14.725], [3.383, 9.813, 19.901], [7.543, 9.708, 14.918], [3.212, 4.646, 17.858], [3.289, 1.92, 19.653], [5.854, 9.927, 18.718], [8.279, 3.134, 15.333], [5.718, 6.176, 14.716], [10.206, 8.237, 14.732], [0.82, 6.153, 16.337]]}, "structure_after_r2SCAN": {"cell_angstrom": [10.5, 10.5, 30.0], "elements": "O Si O Si O O O Si Si Si Si O O O O O O O Si O O O O O O O O Si Si O O O Si Si Si Si O O O O O Si O Si Si O O Si O O O Si Si Si O O Si O O O O O O O O O O Si Si O O Si O O O Hf Hf O O O O Hf Hf O O Hf O O O Hf Hf O Hf O O O O O O Hf Hf Hf O Hf Hf O O O O O O O O O Hf Hf Hf O O O O Hf Hf O O O Hf O O Hf O Hf Hf O Hf O O O O Hf O O O O Pb O Ac Ac O O O Pb Ac O O Ac O O O Ac Ac O O", "tags": "0001110010001000011100110010001011000011000011100001111111001111101111101221112211222212211111211122221112111111111222212222221111212121221222221111111111111111111", "positions_angstrom": [[5.39, 8.342, 5.85], [2.246, 3.444, 5.934], [2.34, 6.485, 7.918], [2.302, 6.619, 11.526], [9.013, 5.281, 10.627], [2.87, 0.21, 11.424], [1.194, 2.421, 5.216], [0.856, 8.887, 6.433], [7.565, 4.806, 10.087], [4.861, 2.137, 6.549], [2.404, 6.354, 6.289], [0.125, 1.775, 7.542], [9.463, 9.78, 10.55], [1.341, 10.381, 5.995], [5.27, 7.155, 8.166], [6.27, 3.005, 6.561], [5.158, 4.375, 8.409], [3.341, 4.113, 10.065], [1.825, 1.38, 11.251], [7.324, 4.225, 13.432], [3.773, 2.955, 5.642], [7.704, 4.504, 8.444], [8.807, 0.019, 13.135], [4.913, 3.926, 12.502], [3.962, 6.274, 5.92], [1.108, 8.76, 8.03], [2.259, 7.752, 10.346], [6.443, 4.4, 7.413], [5.823, 9.786, 6.464], [7.312, 9.922, 5.875], [7.008, 0.11, 10.234], [1.628, 7.661, 5.694], [5.412, 6.847, 11.37], [6.523, 3.295, 12.415], [0.986, 2.712, 8.522], [5.941, 8.342, 9.021], [6.418, 5.698, 6.421], [5.719, 9.681, 8.092], [1.887, 7.113, 13.006], [0.545, 9.24, 12.515], [4.353, 1.982, 8.1], [0.433, 1.247, 6.038], [5.031, 0.62, 5.99], [8.786, 10.09, 6.428], [9.941, 10.324, 12.016], [5.168, 8.227, 10.451], [3.893, 6.239, 11.627], [1.553, 7.498, 8.932], [9.752, 8.802, 6.165], [9.444, 0.815, 5.576], [1.853, 4.984, 5.599], [3.788, 3.368, 11.462], [10.524, 5.283, 10.038], [3.679, 8.762, 15.266], [0.32, 1.198, 11.823], [6.055, 7.317, 12.741], [1.038, 8.313, 13.716], [4.722, 2.308, 10.553], [0.121, 3.906, 9.169], [8.699, 10.322, 8.043], [7.551, 8.289, 9.255], [6.387, 5.888, 10.485], [2.496, 2.68, 12.123], [0.174, 6.653, 9.197], [1.698, 1.856, 9.688], [2.088, 3.343, 7.533], [1.235, 5.426, 11.161], [8.196, 9.818, 9.524], [4.366, 3.187, 9.156], [7.108, 3.468, 10.894], [6.433, 1.787, 12.965], [5.295, 6.881, 6.564], [6.378, 4.614, 18.643], [8.125, -0.096, 24.657], [7.796, 8.654, 22.843], [4.446, 0.041, 18.232], [7.684, 0.45, 17.987], [1.308, 6.882, 20.96], [10.565, -0.091, 24.606], [5.268, 8.661, 22.647], [8.934, -0.265, 16.572], [5.485, 5.21, 20.466], [1.434, 3.404, 23.132], [2.874, 3.403, 24.659], [5.315, 6.909, 24.605], [9.27, 5.154, 24.232], [1.434, 4.862, 18.972], [8.124, 3.404, 24.661], [2.547, 1.654, 22.844], [10.419, 1.591, 20.397], [5.342, 3.148, 17.52], [4.124, 3.66, 20.445], [8.374, 4.244, 18.51], [6.597, 6.895, 21.019], [2.875, -0.097, 24.658], [6.382, 0.497, 16.166], [9.104, 0.499, 19.398], [4.788, 9.45, 14.305], [7.797, 1.656, 22.845], [4.019, 5.154, 24.233], [4.02, 8.653, 24.232], [6.684, 3.406, 23.133], [3.963, 7.197, 15.557], [10.663, 5.139, 20.466], [1.797, 8.749, 20.341], [2.547, 8.654, 22.844], [8.819, 4.681, 16.64], [4.438, 6.711, 19.684], [1.092, 1.773, 18.757], [9.214, 5.838, 19.378], [10.027, 4.514, 14.156], [1.337, 3.292, 20.995], [9.469, 3.363, 20.003], [5.829, 3.469, 15.692], [5.302, 1.854, 20.664], [1.433, -0.096, 23.133], [9.27, 1.655, 24.234], [10.565, 3.41, 24.602], [10.519, 1.661, 22.648], [3.531, 9.474, 16.752], [8.125, 6.904, 24.658], [1.434, 6.904, 23.13], [9.27, 8.654, 24.233], [2.874, 6.903, 24.656], [10.518, 8.664, 22.646], [10.518, 5.163, 22.647], [5.549, 8.523, 20.392], [7.781, 6.884, 15.302], [1.169, -0.018, 21.003], [9.7, 5.987, 15.377], [2.547, 5.153, 22.844], [2.522, 3.162, 19.265], [6.684, 6.904, 23.132], [6.159, -0.059, 21.018], [6.684, -0.096, 23.132], [6.584, 3.393, 21.026], [7.797, 5.154, 22.846], [10.566, 6.909, 24.603], [1.264, 8.645, 18.517], [4.02, 1.653, 24.234], [5.269, 1.66, 22.65], [5.314, 3.408, 24.605], [5.315, -0.094, 24.604], [5.268, 5.163, 22.648], [1.53, 3.812, 14.87], [5.961, 1.513, 18.741], [0.794, 0.126, 16.924], [5.204, -0.02, 11.713], [0.38, 2.063, 15.582], [7.987, 2.404, 17.549], [3.915, 1.669, 17.074], [4.704, 1.389, 14.926], [2.672, 6.556, 17.722], [2.117, 9.058, 14.722], [3.709, 9.207, 19.79], [7.635, 9.186, 14.761], [3.696, 4.204, 17.796], [3.617, 1.3, 19.659], [6.159, 9.387, 18.594], [8.541, 2.608, 15.065], [5.819, 5.748, 14.632], [10.255, 7.879, 14.588], [1.008, 5.792, 16.17]]}, "run_times": ["melt and quench of 2 cells with the learned potential PET-MAD, 64 runs (163 atoms): 2,033 to 6,212 s each on 4 vCPUs (AMD EPYC, Intel Xeon).", "r²SCAN relaxation, 128 runs (163 atoms): 341 to 1,994 s each on 16 vCPUs (AMD EPYC, Intel Xeon).", "HSE06 single point, 4 runs (163 atoms): 802 to 1,280 s each on 16 vCPUs (AMD EPYC, Intel Xeon)."]}